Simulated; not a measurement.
{"formula": "C17H12I2N2O2", "space_group": "C2", "property": "Bader charges", "method": {"name": "r²SCAN+rVV10, with Bader's analysis of the density", "program": "our DFT code", "known_error": "In our tests on over 100 crystals, our DFT code's and VASP's mean charges of an element differed by 0.01 e in the median, and by about 0.3 e at most, in perchlorates, where our DFT code's match a calculation with all the electrons."}, "notes": ["Sites are numbered by element in the order of the structure's list, and are given only where an element's atoms differ by 0.05 e or more.", "A Bader charge is not an oxidation state: in a salt it's usually smaller, and in an alloy it also counts how the atoms share the space.", "Our own script averages the atoms' charges, and gives any maximum of the density on a bond between two like atoms of a non-metal or metalloid to those atoms.", "The values leave out spin–orbit coupling.", "The remaining notes are on the crystal's structure and ground state.", "In a crystal of molecules, the gap in r²SCAN+rVV10 was typically 35 to 45% narrower than by G₀W₀ in our tests."], "values": {"mean_charges_e": {"C": 0.23, "H": 0.08, "O": -1.21, "N": -1.31, "I": 0.09}, "charges_of_unlike_sites_e": {"C1": 0.01, "C2": -0.28, "C3": 0.01, "C4": 0.0, "C5": 0.39, "C6": 0.0, "C7": 1.54, "C8": 0.32, "C9": 0.45, "C10": 1.38, "C11": 0.0, "C12": 0.02, "C13": -0.27, "C14": -0.02, "C15": 0.36, "C16": -0.02, "C17": 0.0, "H1": 0.08, "H2": 0.1, "H3": 0.07, "H4": 0.06, "H5": 0.04, "H6": 0.05, "H7": 0.09, "H8": 0.08, "H9": 0.07, "H10": 0.11, "H11": 0.12, "H12": 0.07}, "mean_basin_volumes_Å3": {"C": 9.8, "H": 6.0, "O": 18.5, "N": 11.1, "I": 44.4}}, "structure": {"cell": {"a": 24.839, "b": 4.015, "c": 15.717, "beta": 98.22}, "sites": [["C", "4c", 0.0087, 0, 0.3241], ["C", "4c", 0.0256, 0.1161, 0.2489], ["C", "4c", 0.0418, 0.0528, 0.4019], ["C", "4c", 0.074, 0.2916, 0.2503], ["C", "4c", 0.0908, 0.2212, 0.4037], ["C", "4c", 0.1068, 0.3445, 0.3285], ["C", "4c", 0.1156, 0.3693, 0.5584], ["C", "4c", 0.1205, 0.5141, 0.7422], ["C", "4c", 0.1633, 0.2659, 0.6252], ["C", "4c", 0.1774, 0.0638, 0.4947], ["C", "4c", 0.19, 0.7798, 0.1891], ["C", "4c", 0.1984, 0.0832, 0.5849], ["C", "4c", 0.1969, 0.6179, 0.1131], ["C", "4c", 0.2065, 0.1114, 0.8447], ["C", "4c", 0.2128, 0.271, 0.7681], ["C", "4c", 0.2352, 0.8543, 0.2488], ["C", "4c", 0.2484, 0.5322, 0.0961], ["H", "4c", 0.0281, 0.8564, 0.6765], ["H", "4c", 0.0309, 0.9477, 0.4605], ["H", "4c", 0.0861, 0.3836, 0.1911], ["H", "4c", 0.0825, 0.3802, 0.7236], ["H", "4c", 0.1155, 0.7685, 0.7181], ["H", "4c", 0.1296, 0.5207, 0.8119], ["H", "4c", 0.1447, 0.4809, 0.3318], ["H", "4c", 0.1499, 0.8526, 0.202], ["H", "4c", 0.1663, 0.0463, 0.8588], ["H", "4c", 0.2373, -0.0204, 0.6103], ["H", "4c", 0.2296, 0.9774, 0.3082], ["H", "4c", 0.246, 0.9023, 0.9624], ["O", "4c", 0.076, 0.5328, 0.569], ["O", "4c", 0.1955, 0.9237, 0.4364], ["N", "4c", 0.127, 0.2425, 0.4817], ["N", "4c", 0.166, 0.3524, 0.7087], ["I", "4c", 0.0205, -0.0058, 0.87], ["I", "4c", 0.1289, 0.4888, 0.0235]], "relaxed_in": "r²SCAN+rVV10", "starting_structure": "a measured one from the Crystallography Open Database"}, "ground_state": {"method": "r²SCAN+rVV10", "program": "our DFT code", "energy_above_hull_meV_per_atom": 302, "magnetic_order": "none"}, "run_times": {"this_property": ["Our DFT code, r²SCAN+rVV10 single point with Bader charges (70 atoms, 60 k-points): 51 s on 16 vCPUs (AMD EPYC)."]}}